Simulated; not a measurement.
{"formula": "Sr2PtAgSn2", "space_group": "Pmc2_1", "property": "orbital make-up of the electronic states", "method": {"name": "r²SCAN, with Löwdin's projections of the states", "program": "our DFT code", "known_error": "In our tests on 61 crystals, our DFT code and VASP agreed within 0.05 eV on a centre and 1 point on a share nine times in ten, but another choice of orbitals often changes a share by 10 to 60% of itself, and typically moves a centre by 0.1 eV, or by 0.3 for an early metal's d and 0.7 for a metal's p."}, "notes": ["Our DFT code projects the states on free atoms' orbitals, made orthogonal by Löwdin's method, and our own script averages over energy, so counts and shares are approximate.", "A shell's centre is the mean energy of the middle 80% of its filled states, over all its element's atoms, and its marks are the means around their 10% and 90% points. Its count includes its share of the bonds, so a formally empty shell has one too.", "Energies are from the Fermi level, and states are counted down to −12 eV, or −17 for Sn 5s and Sn 5p. A shell may have gaps between its marks, so its centre is a mean and needn't be a level. Weight in a distant band can pull a mark far out, and the centre too.", "Densities of states are of both spins, and are converged to about 5%, except beside narrow peaks and in dips. Those at the Fermi level are averaged over about 0.1 eV, so beside a steep edge they take in its tail.", "The rest of the states lies in shells that aren't named, such as most elements' outer s, or in no orbital, as between the atoms. Most metals' empty p shells aren't projected on, so their neighbours' counts and shares take in part of that weight.", "The empty d shell of Sr is projected on for the shares, and not for the counts.", "The d shell of Sr is wide enough to take in part of the neighbours' states, so its weight at the Fermi level can be too high.", "These states are calculated without spin–orbit coupling, which would split Pt 5d and Sn 5p."], "structure": {"cell": {"a": 4.818, "b": 8.181, "c": 7.829}, "sites": [["Sr", "2a", 0, 0.0536, 0], ["Sr", "2b", 0.5, 0.4449, 0.0237], ["Pt", "2a", 0, 0.3387, 0.7065], ["Ag", "2b", 0.5, 0.1589, 0.316], ["Sn", "2a", 0, 0.3457, 0.3341], ["Sn", "2b", 0.5, 0.1758, 0.6948]], "relaxed_in": "r²SCAN", "starting_structure": "a calculated one, made by putting other elements into a structure from the Materials Project or the Crystallography Open Database and relaxing it with the learned potential PET-OMat"}, "values": {"filled_shells": {"Pt 5d": {"electrons_per_atom": 9.2, "centre_eV": -2.97, "lower_mark_eV": -3.9, "upper_mark_eV": -1.7}, "Ag 4d": {"electrons_per_atom": 9.8, "centre_eV": -5.08, "lower_mark_eV": -5.3, "upper_mark_eV": -4.5}, "Sn 5s": {"electrons_per_atom": 1.6, "centre_eV": -7.35, "lower_mark_eV": -8.6, "upper_mark_eV": -2.6}, "Sn 5p": {"electrons_per_atom": 3.4, "centre_eV": -2.21, "lower_mark_eV": -4.8, "upper_mark_eV": -0.4}}, "states_at_the_fermi_level_per_eV_per_atom": 0.49, "mean_states_per_eV_per_atom_in_ranges_from_the_fermi_level": {"−1.5 to 0 eV": 0.55, "−0.3 to 0 eV": 0.53, "0 to 0.3 eV": 0.49, "0 to 1.5 eV": 0.32}, "shares_at_the_fermi_level_percent": {"Sn 5p": 45, "Sr 4d": 30, "Pt 5d": 11, "Sn 5s": 2, "Ag 4d": 2, "the rest": 9}, "states_at_the_fermi_level_per_eV_per_atom_of_its_element": {"Sr 4d": 0.44, "Pt 5d": 0.34, "Ag 4d": 0.06, "Sn 5s": 0.035, "Sn 5p": 0.66}}, "ground_state": {"method": "r²SCAN", "program": "our DFT code", "energy_above_hull_meV_per_atom": 38, "magnetic_order": "none"}, "notes_on_the_results": {"notes": ["Within 1.5 eV of the Fermi level the density of states, per eV and atom and averaged over about 0.1 eV, is highest (0.74) at −0.95 eV. It stays above half of that from −1.73 to +0.47 eV, which reaches beyond those 1.5 eV. Within 1.5 eV of the Fermi level it is lowest (0.16) at +1.45 eV."]}, "run_times": {"this_property": ["Our DFT code, r²SCAN single point with density of states, 2 runs (12 atoms, 200 k-points, 1,008-point k-mesh for the density of states): 69 s to 2.2 min each on 16 vCPUs (AMD EPYC).", "Of these, the runs added for the analysis of the shells (methods run: r²SCAN) used 36 vCPU-minutes.", "Of these, the runs added for the analysis of the Fermi level (methods run: r²SCAN) used 18 vCPU-minutes.", "A calculation may also rest on runs that weren't added for it."]}}